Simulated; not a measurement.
{"formula": "Ti2O(PO4)2·2H2O", "space_group": "P-1", "property": "infrared spectrum", "method": {"name": "r²SCAN, from the harmonic vibrations at Γ and the Born charges", "program": "dft", "known_error": "In our tests of r²SCAN on 200 measured infrared and Raman lines of 41 crystals, half of the frequencies were within 1.6% and nine in ten within 7%, soft ones worst, but no intensity was compared with a measurement."}, "notes": ["By symmetry, the optical modes are 57Ag, seen in Raman spectra alone; and 54Au, seen in infrared spectra alone.", "Only a few kinds of bond are examined in naming a mode's motion, so it may also stretch others.", "The lines are at their harmonic, transverse frequencies. Stability away from Γ wasn't calculated. Intensities are areas, averaged over directions and for a mole of the formula as it's written. A relative one has the largest as 100, and is null where symmetry forbids the line. Only the main shares of the kinetic energy are given.", "Harmonic stretches of bonds to H lie several per cent above the real ones.", "The remaining notes are on the crystal's structure and ground state.", "In a wide-gap oxide of Ti, V, Nb, Ta, Mo or W, the gap in r²SCAN is typically 0 to 15% below the measured edge of absorption, by our tests."], "structure": {"cell": {"a": 5.166, "b": 8.725, "c": 9.787, "alpha": 73.41, "beta": 85.64, "gamma": 85.23}, "sites": [["Ti", "2i", 0.0541, 0.3721, 0.3058], ["Ti", "2i", 0.2658, 0.7629, 0.1608], ["H", "2i", 0.1462, 0.852, 0.4621], ["H", "2i", 0.2323, 0.6611, 0.9019], ["H", "2i", 0.4174, 0.5481, 0.8246], ["H", "2i", 0.3731, 0.7898, 0.5605], ["P", "2i", 0.2197, 0.172, 0.068], ["P", "2i", 0.2489, 0.3172, 0.6206], ["O", "2i", 0.0414, 0.7777, 1.0017], ["O", "2i", 0.031, 0.2176, 0.7083], ["O", "2i", 0.2031, 0.225, 0.206], ["O", "2i", 0.1883, 0.8224, 0.5616], ["O", "2i", 0.1912, 0.4952, 0.611], ["O", "2i", 0.2416, 0.5354, 0.2131], ["O", "2i", 0.2446, 0.6012, 0.8308], ["O", "2i", 0.2685, 0.2954, 0.4686], ["O", "2i", 0.2763, 0.9918, 0.1049], ["O", "2i", 0.4388, 0.2583, 0.9686], ["O", "2i", 0.4901, 0.7442, 0.3151]], "relaxed_in": "r²SCAN", "starting_structure": "a measured one from the Crystallography Open Database"}, "values": {"infrared_active_lines": 54, "strongest_line_cm-1": 965, "its_intensity_km_per_mol": 3459, "total_intensity_km_per_mol": 26557, "highest_polar_longitudinal_frequency_cm-1": 3715, "lines": [{"frequency_cm-1": 57, "symmetry": "Au", "relative_intensity": 0, "raman_active": false, "kinetic_energy": "O 92%", "motion": "turns PO₄ groups"}, {"frequency_cm-1": 59, "symmetry": "Ag", "relative_intensity": null, "raman_active": true, "kinetic_energy": "O 71%, Ti 21%"}, {"frequency_cm-1": 80, "symmetry": "Ag", "relative_intensity": null, "raman_active": true, "kinetic_energy": "O 85%"}, {"frequency_cm-1": 102, "symmetry": "Ag", "relative_intensity": null, "raman_active": true, "kinetic_energy": "O 58%, Ti 23%, P 18%"}, {"frequency_cm-1": 107, "symmetry": "Ag", "relative_intensity": null, "raman_active": true, "kinetic_energy": "O 79%"}, {"frequency_cm-1": 107, "symmetry": "Au", "relative_intensity": 0, "raman_active": false, "kinetic_energy": "O 86%", "motion": "shifts H₂O groups"}, {"frequency_cm-1": 118, "symmetry": "Ag", "relative_intensity": null, "raman_active": true, "kinetic_energy": "O 76%"}, {"frequency_cm-1": 126, "symmetry": "Ag", "relative_intensity": null, "raman_active": true, "kinetic_energy": "O 68%, Ti 17%"}, {"frequency_cm-1": 136, "symmetry": "Ag", "relative_intensity": null, "raman_active": true, "kinetic_energy": "O 66%, Ti 23%"}, {"frequency_cm-1": 139, "symmetry": "Au", "relative_intensity": 0, "raman_active": false, "kinetic_energy": "O 77%, Ti 16%"}, {"frequency_cm-1": 148, "symmetry": "Au", "relative_intensity": 0, "raman_active": false, "kinetic_energy": "O 79%"}, {"frequency_cm-1": 159, "symmetry": "Ag", "relative_intensity": null, "raman_active": true, "kinetic_energy": "O 79%"}, {"frequency_cm-1": 169, "symmetry": "Au", "relative_intensity": 0, "raman_active": false, "kinetic_energy": "O 83%"}, {"frequency_cm-1": 169, "symmetry": "Ag", "relative_intensity": null, "raman_active": true, "kinetic_energy": "O 81%", "motion": "shifts H₂O groups"}, {"frequency_cm-1": 188, "symmetry": "Ag", "relative_intensity": null, "raman_active": true, "kinetic_energy": "O 71%, Ti 18%"}, {"frequency_cm-1": 194, "symmetry": "Au", "relative_intensity": 0, "raman_active": false, "kinetic_energy": "O 91%"}, {"frequency_cm-1": 202, "symmetry": "Ag", "relative_intensity": null, "raman_active": true, "kinetic_energy": "O 67%, Ti 28%"}, {"frequency_cm-1": 205, "symmetry": "Au", "relative_intensity": 4, "raman_active": false, "kinetic_energy": "O 79%, Ti 19%", "motion": "turns PO₄ groups"}, {"frequency_cm-1": 209, "symmetry": "Au", "relative_intensity": 0, "raman_active": false, "kinetic_energy": "O 73%"}, {"frequency_cm-1": 212, "symmetry": "Ag", "relative_intensity": null, "raman_active": true, "kinetic_energy": "O 85%"}, {"frequency_cm-1": 217, "symmetry": "Ag", "relative_intensity": null, "raman_active": true, "kinetic_energy": "O 78%"}, {"frequency_cm-1": 222, "symmetry": "Au", "relative_intensity": 3, "raman_active": false, "kinetic_energy": "O 73%"}, {"frequency_cm-1": 231, "symmetry": "Au", "relative_intensity": 4, "raman_active": false, "kinetic_energy": "O 74%"}, {"frequency_cm-1": 237, "symmetry": "Ag", "relative_intensity": null, "raman_active": true, "kinetic_energy": "O 69%"}, {"frequency_cm-1": 247, "symmetry": "Au", "relative_intensity": 12, "raman_active": false, "kinetic_energy": "O 61%, Ti 29%"}, {"frequency_cm-1": 251, "symmetry": "Ag", "relative_intensity": null, "raman_active": true, "kinetic_energy": "O 49%, Ti 40%"}, {"frequency_cm-1": 261, "symmetry": "Au", "relative_intensity": 0, "raman_active": false, "kinetic_energy": "O 73%, H 17%"}, {"frequency_cm-1": 265, "symmetry": "Ag", "relative_intensity": null, "raman_active": true, "kinetic_energy": "O 68%, Ti 20%"}, {"frequency_cm-1": 267, "symmetry": "Au", "relative_intensity": 26, "raman_active": false, "kinetic_energy": "O 52%, Ti 32%"}, {"frequency_cm-1": 271, "symmetry": "Ag", "relative_intensity": null, "raman_active": true, "kinetic_energy": "O 63%, Ti 23%"}, {"frequency_cm-1": 279, "symmetry": "Au", "relative_intensity": 5, "raman_active": false, "kinetic_energy": "O 70%, Ti 21%"}, {"frequency_cm-1": 280, "symmetry": "Au", "relative_intensity": 12, "raman_active": false, "kinetic_energy": "O 65%, Ti 18%"}, {"frequency_cm-1": 289, "symmetry": "Ag", "relative_intensity": null, "raman_active": true, "kinetic_energy": "O 67%, Ti 26%"}, {"frequency_cm-1": 298, "symmetry": "Au", "relative_intensity": 23, "raman_active": false, "kinetic_energy": "O 58%, Ti 28%"}, {"frequency_cm-1": 300, "symmetry": "Au", "relative_intensity": 11, "raman_active": false, "kinetic_energy": "O 74%"}, {"frequency_cm-1": 302, "symmetry": "Ag", "relative_intensity": null, "raman_active": true, "kinetic_energy": "O 76%, Ti 16%"}, {"frequency_cm-1": 304, "symmetry": "Au", "relative_intensity": 5, "raman_active": false, "kinetic_energy": "O 58%, H 23%, Ti 16%"}, {"frequency_cm-1": 315, "symmetry": "Ag", "relative_intensity": null, "raman_active": true, "kinetic_energy": "O 79%", "motion": "shifts H₂O groups"}, {"frequency_cm-1": 325, "symmetry": "Au", "relative_intensity": 5, "raman_active": false, "kinetic_energy": "O 69%, Ti 21%"}, {"frequency_cm-1": 330, "symmetry": "Ag", "relative_intensity": null, "raman_active": true, "kinetic_energy": "O 73%, Ti 22%"}, {"frequency_cm-1": 336, "symmetry": "Au", "relative_intensity": 8, "raman_active": false, "kinetic_energy": "O 57%, Ti 38%"}, {"frequency_cm-1": 339, "symmetry": "Ag", "relative_intensity": null, "raman_active": true, "kinetic_energy": "O 69%, Ti 17%"}, {"frequency_cm-1": 350, "symmetry": "Ag", "relative_intensity": null, "raman_active": true, "kinetic_energy": "O 59%, H 23%"}, {"frequency_cm-1": 364, "symmetry": "Au", "relative_intensity": 5, "raman_active": false, "kinetic_energy": "O 88%", "motion": "bends PO₄ groups"}, {"frequency_cm-1": 374, "symmetry": "Au", "relative_intensity": 32, "raman_active": false, "kinetic_energy": "O 70%, Ti 16%"}, {"frequency_cm-1": 378, "symmetry": "Au", "relative_intensity": 6, "raman_active": false, "kinetic_energy": "O 78%, Ti 16%", "motion": "bends PO₄ groups"}, {"frequency_cm-1": 380, "symmetry": "Ag", "relative_intensity": null, "raman_active": true, "kinetic_energy": "O 85%", "motion": "bends PO₄ groups"}, {"frequency_cm-1": 385, "symmetry": "Ag", "relative_intensity": null, "raman_active": true, "kinetic_energy": "H 46%, O 38%"}, {"frequency_cm-1": 400, "symmetry": "Au", "relative_intensity": 6, "raman_active": false, "kinetic_energy": "O 76%, Ti 15%", "motion": "bends PO₄ groups"}, {"frequency_cm-1": 401, "symmetry": "Ag", "relative_intensity": null, "raman_active": true, "kinetic_energy": "O 80%", "motion": "bends PO₄ groups"}, {"frequency_cm-1": 407, "symmetry": "Au", "relative_intensity": 34, "raman_active": false, "kinetic_energy": "O 75%, Ti 19%"}, {"frequency_cm-1": 407, "symmetry": "Ag", "relative_intensity": null, "raman_active": true, "kinetic_energy": "O 75%"}, {"frequency_cm-1": 438, "symmetry": "Ag", "relative_intensity": null, "raman_active": true, "kinetic_energy": "O 70%, Ti 25%"}, {"frequency_cm-1": 451, "symmetry": "Au", "relative_intensity": 4, "raman_active": false, "kinetic_energy": "O 70%, Ti 23%"}, {"frequency_cm-1": 451, "symmetry": "Ag", "relative_intensity": null, "raman_active": true, "kinetic_energy": "O 82%", "motion": "bends PO₄ groups"}, {"frequency_cm-1": 454, "symmetry": "Au", "relative_intensity": 7, "raman_active": false, "kinetic_energy": "O 66%, Ti 24%", "motion": "stretches Ti–O"}, {"frequency_cm-1": 463, "symmetry": "Ag", "relative_intensity": null, "raman_active": true, "kinetic_energy": "O 51%, Ti 41%", "motion": "stretches Ti–O"}, {"frequency_cm-1": 468, "symmetry": "Ag", "relative_intensity": null, "raman_active": true, "kinetic_energy": "O 83%", "motion": "bends PO₄ groups"}, {"frequency_cm-1": 484, "symmetry": "Au", "relative_intensity": 12, "raman_active": false, "kinetic_energy": "O 77%, Ti 18%", "motion": "bends PO₄ groups"}, {"frequency_cm-1": 507, "symmetry": "Au", "relative_intensity": 6, "raman_active": false, "kinetic_energy": "H 62%, O 22%", "motion": "turns H₂O groups"}, {"frequency_cm-1": 524, "symmetry": "Ag", "relative_intensity": null, "raman_active": true, "kinetic_energy": "H 72%, O 16%", "motion": "turns H₂O groups"}, {"frequency_cm-1": 540, "symmetry": "Au", "relative_intensity": 1, "raman_active": false, "kinetic_energy": "O 48%, P 35%", "motion": "bends PO₄ groups"}, {"frequency_cm-1": 552, "symmetry": "Ag", "relative_intensity": null, "raman_active": true, "kinetic_energy": "O 52%, P 34%", "motion": "bends PO₄ groups"}, {"frequency_cm-1": 567, "symmetry": "Ag", "relative_intensity": null, "raman_active": true, "kinetic_energy": "O 54%, P 28%", "motion": "bends PO₄ groups"}, {"frequency_cm-1": 572, "symmetry": "Au", "relative_intensity": 0, "raman_active": false, "kinetic_energy": "O 62%, P 29%", "motion": "bends PO₄ groups"}, {"frequency_cm-1": 592, "symmetry": "Au", "relative_intensity": 7, "raman_active": false, "kinetic_energy": "H 39%, O 36%, P 19%"}, {"frequency_cm-1": 594, "symmetry": "Au", "relative_intensity": 8, "raman_active": false, "kinetic_energy": "O 58%, P 28%", "motion": "bends PO₄ groups"}, {"frequency_cm-1": 597, "symmetry": "Ag", "relative_intensity": null, "raman_active": true, "kinetic_energy": "O 60%, P 29%", "motion": "bends PO₄ groups"}, {"frequency_cm-1": 614, "symmetry": "Ag", "relative_intensity": null, "raman_active": true, "kinetic_energy": "O 56%, P 23%", "motion": "bends PO₄ groups"}, {"frequency_cm-1": 615, "symmetry": "Au", "relative_intensity": 6, "raman_active": false, "kinetic_energy": "O 61%, P 22%", "motion": "bends PO₄ groups"}, {"frequency_cm-1": 618, "symmetry": "Au", "relative_intensity": 2, "raman_active": false, "kinetic_energy": "O 52%, P 21%, H 17%", "motion": "bends PO₄ groups"}, {"frequency_cm-1": 619, "symmetry": "Ag", "relative_intensity": null, "raman_active": true, "kinetic_energy": "O 58%, P 21%", "motion": "bends PO₄ groups"}, {"frequency_cm-1": 640, "symmetry": "Au", "relative_intensity": 0, "raman_active": false, "kinetic_energy": "H 54%, O 28%"}, {"frequency_cm-1": 644, "symmetry": "Ag", "relative_intensity": null, "raman_active": true, "kinetic_energy": "O 44%, H 34%"}, {"frequency_cm-1": 654, "symmetry": "Ag", "relative_intensity": null, "raman_active": true, "kinetic_energy": "O 41%, H 40%"}, {"frequency_cm-1": 669, "symmetry": "Au", "relative_intensity": 6, "raman_active": false, "kinetic_energy": "H 66%, O 26%", "motion": "turns H₂O groups"}, {"frequency_cm-1": 696, "symmetry": "Ag", "relative_intensity": null, "raman_active": true, "kinetic_energy": "H 68%, O 24%", "motion": "turns H₂O groups"}, {"frequency_cm-1": 705, "symmetry": "Ag", "relative_intensity": null, "raman_active": true, "kinetic_energy": "O 66%, H 19%", "motion": "stretches Ti–O"}, {"frequency_cm-1": 717, "symmetry": "Au", "relative_intensity": 52, "raman_active": false, "kinetic_energy": "O 70%", "motion": "stretches Ti–O"}, {"frequency_cm-1": 724, "symmetry": "Au", "relative_intensity": 6, "raman_active": false, "kinetic_energy": "H 79%, O 16%", "motion": "turns H₂O groups"}, {"frequency_cm-1": 729, "symmetry": "Ag", "relative_intensity": null, "raman_active": true, "kinetic_energy": "H 78%, O 18%", "motion": "turns H₂O groups"}, {"frequency_cm-1": 772, "symmetry": "Ag", "relative_intensity": null, "raman_active": true, "kinetic_energy": "H 78%, O 18%", "motion": "turns H₂O groups"}, {"frequency_cm-1": 776, "symmetry": "Au", "relative_intensity": 16, "raman_active": false, "kinetic_energy": "H 79%, O 18%", "motion": "turns H₂O groups"}, {"frequency_cm-1": 965, "symmetry": "Au", "relative_intensity": 100, "raman_active": false, "kinetic_energy": "O 61%, P 38%", "motion": "stretches P–O antisymmetrically"}, {"frequency_cm-1": 968, "symmetry": "Ag", "relative_intensity": null, "raman_active": true, "kinetic_energy": "O 62%, P 37%", "motion": "stretches P–O antisymmetrically"}, {"frequency_cm-1": 988, "symmetry": "Au", "relative_intensity": 70, "raman_active": false, "kinetic_energy": "O 60%, P 39%", "motion": "stretches P–O antisymmetrically"}, {"frequency_cm-1": 993, "symmetry": "Ag", "relative_intensity": null, "raman_active": true, "kinetic_energy": "O 59%, P 40%", "motion": "stretches P–O antisymmetrically"}, {"frequency_cm-1": 997, "symmetry": "Ag", "relative_intensity": null, "raman_active": true, "kinetic_energy": "O 59%, P 39%", "motion": "stretches P–O antisymmetrically"}, {"frequency_cm-1": 1003, "symmetry": "Au", "relative_intensity": 64, "raman_active": false, "kinetic_energy": "O 64%, P 35%", "motion": "stretches P–O antisymmetrically"}, {"frequency_cm-1": 1006, "symmetry": "Au", "relative_intensity": 25, "raman_active": false, "kinetic_energy": "O 68%, P 31%", "motion": "stretches P–O antisymmetrically"}, {"frequency_cm-1": 1010, "symmetry": "Ag", "relative_intensity": null, "raman_active": true, "kinetic_energy": "O 63%, P 36%", "motion": "stretches P–O antisymmetrically"}, {"frequency_cm-1": 1025, "symmetry": "Ag", "relative_intensity": null, "raman_active": true, "kinetic_energy": "O 63%, P 36%", "motion": "stretches P–O antisymmetrically"}, {"frequency_cm-1": 1044, "symmetry": "Au", "relative_intensity": 18, "raman_active": false, "kinetic_energy": "O 88%", "motion": "stretches P–O"}, {"frequency_cm-1": 1051, "symmetry": "Ag", "relative_intensity": null, "raman_active": true, "kinetic_energy": "O 90%", "motion": "stretches P–O"}, {"frequency_cm-1": 1070, "symmetry": "Au", "relative_intensity": 8, "raman_active": false, "kinetic_energy": "O 93%", "motion": "stretches P–O"}, {"frequency_cm-1": 1079, "symmetry": "Ag", "relative_intensity": null, "raman_active": true, "kinetic_energy": "O 93%", "motion": "stretches P–O"}, {"frequency_cm-1": 1119, "symmetry": "Au", "relative_intensity": 0, "raman_active": false, "kinetic_energy": "O 66%, P 33%", "motion": "stretches P–O antisymmetrically"}, {"frequency_cm-1": 1145, "symmetry": "Ag", "relative_intensity": null, "raman_active": true, "kinetic_energy": "O 70%, P 29%", "motion": "stretches P–O antisymmetrically"}, {"frequency_cm-1": 1190, "symmetry": "Au", "relative_intensity": 13, "raman_active": false, "kinetic_energy": "O 68%, P 31%", "motion": "stretches P–O antisymmetrically"}, {"frequency_cm-1": 1573, "symmetry": "Au", "relative_intensity": 2, "raman_active": false, "kinetic_energy": "H 92%", "motion": "bends H₂O groups"}, {"frequency_cm-1": 1588, "symmetry": "Ag", "relative_intensity": null, "raman_active": true, "kinetic_energy": "H 92%", "motion": "bends H₂O groups"}, {"frequency_cm-1": 1648, "symmetry": "Au", "relative_intensity": 5, "raman_active": false, "kinetic_energy": "H 93%", "motion": "bends H₂O groups"}, {"frequency_cm-1": 1648, "symmetry": "Ag", "relative_intensity": null, "raman_active": true, "kinetic_energy": "H 93%", "motion": "bends H₂O groups"}, {"frequency_cm-1": 3449, "symmetry": "Au", "relative_intensity": 29, "raman_active": false, "kinetic_energy": "H 96%", "motion": "stretches O–H symmetrically"}, {"frequency_cm-1": 3450, "symmetry": "Ag", "relative_intensity": null, "raman_active": true, "kinetic_energy": "H 96%", "motion": "stretches O–H symmetrically"}, {"frequency_cm-1": 3511, "symmetry": "Ag", "relative_intensity": null, "raman_active": true, "kinetic_energy": "H 92%", "motion": "stretches O–H antisymmetrically"}, {"frequency_cm-1": 3519, "symmetry": "Au", "relative_intensity": 59, "raman_active": false, "kinetic_energy": "H 92%", "motion": "stretches O–H antisymmetrically"}, {"frequency_cm-1": 3589, "symmetry": "Ag", "relative_intensity": null, "raman_active": true, "kinetic_energy": "H 95%", "motion": "stretches O–H"}, {"frequency_cm-1": 3590, "symmetry": "Au", "relative_intensity": 23, "raman_active": false, "kinetic_energy": "H 95%", "motion": "stretches O–H"}, {"frequency_cm-1": 3707, "symmetry": "Ag", "relative_intensity": null, "raman_active": true, "kinetic_energy": "H 94%", "motion": "stretches O–H"}, {"frequency_cm-1": 3710, "symmetry": "Au", "relative_intensity": 13, "raman_active": false, "kinetic_energy": "H 94%", "motion": "stretches O–H"}]}, "ground_state": {"method": "r²SCAN", "program": "dft", "energy_above_hull_meV_per_atom": 0, "magnetic_order": "none"}, "notes_on_the_results": {"notes": ["The Born charges, as means over directions and each element's atoms, are 5.44 for Ti, 0.57 for H, 4.74 for P and −2.06 for O. A line's dipole needn't follow from the mean Born charges, since their principal values run from 4.00 to 7.16 for Ti, from 0.24 to 1.30 for H, from 2.98 to 5.98 for P and from −5.47 to −0.59 for O."]}, "run_times": {"this_property": ["r²SCAN DFPT Γ-point phonons, permittivity and Born charges with their ground state (38 atoms, 24 k-points, further k-points of its own for the field's response): 2.0 min on 16 vCPUs (Intel Xeon)."]}}